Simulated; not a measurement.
{"property": "migration barrier of a dopant or an impurity", "host": "HfO2", "host_structure": "polar orthorhombic", "guest": "Ta", "defect": "interstitial Ta", "charge": 5, "unpaired_electrons": 0, "choice_of_charge": "A rough first look in r²SCAN tried the charges +5, +4, +3 and +2. This one was taken as the lowest of those over part of the gap. It needn't be the stable one at a given Fermi level.", "definition": "The highest point of the lowest path that was found on which the guest can travel without end in at least one direction, counted from the defect's lowest form (a form is a relaxed local minimum), at a fixed charge and spin. As for diffusion in equilibrium, the path needn't pass through that form, though a guest that starts there has to get out of it first. The guest may take a host atom's site while that atom stays beside it (within 3.3 Å for the lowest form, unless the path has a lower one, and about 4.7 Å on the way, or 0.3 Å more in the larger cell). It leaves out the energy to form the defect, and any trapping at others.", "method": "Plane-wave PAW DFT in our DFT code, on the host's r²SCAN lattice, with the supercell fixed and all atoms free. Forms were relaxed from many starts and joined by climbing-image elastic bands, in r²SCAN at 420 eV, in 96 sites with one mean-value k-point. The search then went on from its low forms and hops in 288 sites with the Γ point. In all it took 117 relaxations and 71 bands in r²SCAN. r²SCAN's barrier is from single points on the deciding structures, at 520 eV with one mean-value k-point. HSE06's adds to each of those the change from r²SCAN to HSE06 in the 96-site cell, where both relaxed the forms and the bands. HSE06 had no search of its own. The barrier has no spin polarisation. Single points at 420 eV, with the searches' k-points, then tested the lowest form and the highest saddle against r²SCAN's triplet and, if that lay under 2.5 eV above, against a start with opposite spins. Warnings about magnetism can come from those. A charged cell has a uniform background, and no correction, which would nearly cancel in a barrier. There is no zero-point, thermal, spin–orbit or added dispersion term.", "known_errors": "Against measured barriers of interstitials, r²SCAN missed 13 in covalent semiconductors, mostly silicon, by 0.11 eV on average (at worst 0.75 too low); 5 of H, Li and He in TiO₂, SnO₂ and In₂O₃ by 0.42 eV on average (at worst 1.15 too low); and 10 loosely measured ones, most in nitrides, by 0.43 eV on average (at worst 1.15 too low). HSE06 did about as well. None was of a halogen or in HfO₂, ZrO₂ or Al₂O₃, and a measured barrier can include trapping or be along a harder direction. The search can miss a lower form or path. A second one, with other random starts and twice the effort, moved 3 of 97 barriers by over 0.1 eV. VASP, on the same structures, came within 0.02 eV of 18 r²SCAN barriers of closed-shell defects in hosts with a gap, on average, and 0.11 at worst.", "migration_barrier_eV": {"r2SCAN": 2.53, "HSE06": 2.66}, "r2SCAN_barrier_is_for_travel": "along [0 0 1]", "directions": {"about": "These are r²SCAN's as relaxed, and those by extent count from form A. Directions and planes are in the conventional cell, and stand for their equivalents, which together may span more dimensions than one path does. All but the lowest had a lighter search, and so are upper bounds.", "r2SCAN_barriers_by_extent_of_travel_eV": {"along [0 0 1]": 2.53, "within the (0 1 0) plane": 2.99, "in all three dimensions": 3.71}}, "path": {"about": "Structures and energies here are r²SCAN's as relaxed, before the final single points, and energies count from form A. A letter stands for all of a form's copies by symmetry, and a hop may be taken either way. Up to five of the lowest forms are listed, with those on the path. Other atoms than those named may lie well off their sites.", "forms": {"A": {"r2SCAN_energy_eV": 0.0, "is": "Ta between the sites. Nearest to the guest are 6 O at 1.93 to 1.98 Å."}, "B": {"r2SCAN_energy_eV": 0.01, "is": "Ta 0.7 Å from a site of Hf, with a displaced Hf atom 2.9 Å from it. Nearest to the guest are 6 O at 1.88 to 2.10 Å."}, "C": {"r2SCAN_energy_eV": 0.31, "is": "Ta 0.4 Å from a site of Hf, with a displaced Hf atom 2.9 Å from it. Nearest to the guest are 5 O at 1.85 to 2.12 Å."}, "D": {"r2SCAN_energy_eV": 0.4, "is": "Ta 0.5 Å from a site of Hf, with a displaced Hf atom 3.0 Å from it. Nearest to the guest are 6 O at 1.86 to 2.17 Å."}, "E": {"r2SCAN_energy_eV": 0.82, "is": "Ta between the sites. Nearest to the guest are 6 O at 1.90 to 2.11 Å."}}, "hops": [{"hop": 1, "between": ["A", "A"], "largest_moves": "Ta by 2.9 Å", "r2SCAN_energies_along_it_eV": [0.0, 0.36, 1.01, 1.1, 1.79, 2.35, 2.53, 1.65, 0.52, 0.0], "is_the_highest": true}], "a_sequence_of_hops_that_repeats": [1], "at_the_highest_saddle": "Nearest to the guest are 6 O at 1.88 to 2.12 Å."}, "r2SCAN_as_relaxed_by_sites_in_the_supercell_eV": {"96": 2.28, "288": 2.53, "96, for the larger cell's form and saddle": 2.28}, "structures": {"about": "The cells are the host's r²SCAN ones. The atoms are those within 4.5 Å of the guest, in Å from it, as r²SCAN relaxed them. The saddle needn't lie beside the lowest form.", "space_group": "Pca2_1 (29)", "conventional_cell_ang": [[5.246, 0.0, 0.0], [0.0, 5.03, 0.0], [0.0, 0.0, 5.059]], "supercell_ang": [[10.493, 0.0, 10.118], [10.493, 0.0, -10.118], [0.0, 15.091, -10.118]], "lowest_form": ["Ta 0.00 0.00 0.00", "O 1.35 1.00 -0.95", "O -0.29 -1.25 -1.45", "O -1.19 -1.21 0.93", "O -1.32 1.23 -0.80", "O 1.36 -1.10 0.91", "O -0.06 1.37 1.43", "Hf -2.82 -0.12 -0.02", "Hf 0.57 2.85 -0.19", "Hf 0.54 -2.88 -0.01", "O 2.22 -1.35 -1.47", "Hf 0.85 0.10 2.86", "Hf 0.92 -0.20 -2.91", "O 2.53 0.89 1.75", "Hf 3.22 -0.13 -0.12", "O -2.83 0.91 1.74", "O -0.07 1.51 -3.38", "O -0.55 -1.22 3.56", "O -1.22 -3.52 -0.86", "O -3.23 -1.55 -1.40", "O -0.17 -3.51 1.73", "Hf -1.87 2.58 2.39", "Hf -1.95 -2.56 2.45", "O -0.76 3.84 1.09", "Hf -1.78 -2.55 -2.69", "O -3.70 -1.46 1.21", "O -0.62 3.85 -1.46", "Hf -1.85 2.51 -2.76", "O -0.73 -1.15 -3.94", "O 1.86 3.56 1.14", "O -1.02 1.36 3.94", "O -4.09 0.96 -1.01", "O 3.95 1.55 -0.89", "O 2.08 3.55 -1.42", "O 2.10 -1.40 3.56", "O 2.59 0.85 -3.47", "O -2.70 0.81 -3.40"], "highest_saddle": ["Ta 0.00 0.00 0.00", "O 0.84 1.47 0.82", "O -0.79 -1.73 -0.39", "O -0.55 1.08 -1.55", "O -1.79 0.61 0.60", "O 1.69 -1.08 -0.19", "O 0.06 -0.90 1.92", "Hf -1.99 -0.53 -1.73", "Hf 2.06 -0.23 1.77", "O 1.94 0.76 -2.09", "O -0.06 -1.29 -2.70", "Hf -1.22 2.54 1.30", "Hf 1.22 2.51 -1.41", "Hf 0.98 -2.75 -1.42", "Hf -1.16 -2.86 1.36", "O 3.32 0.71 0.51", "O -3.17 -1.37 -0.35", "O -0.63 1.48 3.09", "O -0.09 3.67 -0.10", "O 0.59 -3.64 0.44", "O -2.53 -1.64 2.33", "Hf 3.67 -0.27 -1.37", "Hf -1.51 -0.27 3.65", "O 2.61 -1.70 -2.55", "Hf -3.92 -0.31 1.22", "O 2.13 0.73 3.47", "O -3.39 0.74 -2.26", "O 2.77 -1.86 2.48", "Hf 1.41 -0.33 -3.90", "O 2.54 3.36 -0.11", "O -2.75 3.31 -0.06", "O -0.67 -3.72 -2.23", "O -2.78 -1.91 -2.84", "O -3.25 0.71 2.97", "O 0.02 3.60 -2.66"]}, "warnings_in_any_run_including_those_set_aside": {"cutoff_below_recommended": "The cutoff of 420 eV is below the recommended 500 eV.", "changed_orbitals": "An atom's p, d or f electrons moved to other orbitals or atoms between two SCF runs.", "changed_spin": "The magnetic moment of an atom or the cell changed by 0.2 Bohr magnetons between two SCF runs.", "neb_end_point": "The first end point has a residual force of 0.969 eV/Å, so the barrier from this end point is underestimated."}, "run_times": ["a first look at one charge, with several r²SCAN relaxations side by side, in our DFT code (97 atoms): 1,059 s on 16 vCPUs (AMD EPYC).", "a stretch of the search, which is many r²SCAN relaxations and elastic bands, in our DFT code, 5 runs (97 to 289 atoms): 2,143 to 7,109 s each on 16 vCPUs (AMD EPYC).", "r²SCAN single point, in our DFT code, 2 runs (97 atoms): 40 to 46 s each on 16 vCPUs (AMD EPYC).", "r²SCAN single point, at the higher cutoff and on the finer mesh, in our DFT code, 3 runs (289 atoms): 164 to 218 s each on 16 vCPUs (AMD EPYC).", "relaxations in r²SCAN and then in HSE06, in our DFT code, 2 runs (97 atoms): 143 to 145 s each on 16 vCPUs (AMD EPYC).", "elastic bands in r²SCAN and then in HSE06, with their ends' relaxations, in our DFT code (97 atoms): 1,301 s on 16 vCPUs (AMD EPYC).", "HSE06 single point, in our DFT code (97 atoms): 92 s on 16 vCPUs (AMD EPYC).", "r²SCAN single points that test a closed shell against spin-polarised states, in our DFT code, 3 runs (97 to 289 atoms): 106 to 401 s each on 16 vCPUs (AMD EPYC)."]}